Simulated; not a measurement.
{"formula": "K2SmP2S7", "space_group": "C2", "property": "surface energy and band edges", "of": {"face": "(0 0 1)", "termination": "K, with S at 0.19 Å beneath it as cut"}, "method": {"name": "r²SCAN+rVV10 on a slab, with HSE06 for the band edges that are marked so", "program": "our DFT code", "known_error": "In our tests on ten faces, ionisation energies were on average 0.4 eV off in HSE06 and 0.8 in r²SCAN, and up to 1.1 and 1.7 too low (MgO), and seven faces' affinities 0.3 and 0.4 eV off on average, and up to 0.9 and 1.2; the surface energy is untested."}, "notes": ["The cut breaks 8.0 K–S (3.23 to 3.54 Å) bonds per nm², for the two new faces together.", "The band edges leave out the 4f levels of Sm, which may really lie in the gap and set the ionisation energy or the affinity.", "The slab is bare and stoichiometric. A learned potential (PET-OMat) chose its cut and starting positions, from which r²SCAN+rVV10 relaxed it, with its middle held. A reconstruction may have been missed.", "The remaining notes are on the crystal's structure and ground state.", "Sm is calculated as trivalent, with its 4f electrons held in the core, so their moment and levels are left out. Its PAW file is pslibrary's, regenerated with an added f projector that was set by agreement with VASP.", "Sm's empty 4f level may really lie below the conduction band, and narrow the gap.", "The gap in r²SCAN+rVV10 is usually too narrow, unless a real 4f level lies inside it."], "caution": "The crystal's structure or ground state is in some doubt; see the notes after the results.", "structure": {"cell": {"a": 22.51, "b": 6.695, "c": 8.484, "beta": 78.05}, "sites": [["K", "4c", 0.0263, 0, 0.2248], ["K", "4c", 0.1942, -0.0314, 0.637], ["Sm", "4c", 0.1558, 0.4847, 0.0482], ["P", "4c", 0.0304, 0.4971, 0.8796], ["P", "4c", 0.2004, 0.03, 0.226], ["S", "4c", 0.024, 0.4942, 0.279], ["S", "4c", 0.0819, 0.2483, 0.8832], ["S", "4c", 0.0821, 0.7446, 0.888], ["S", "4c", 0.2173, 0.4868, 0.7152], ["S", "4c", 0.1447, 0.7919, 0.2926], ["S", "4c", 0.1591, 0.276, 0.3401], ["S", "4c", 0.2166, 0.0917, 0.9824]], "relaxed_in": "r²SCAN+rVV10", "starting_structure": "a calculated one from the Materials Project", "slab": {"atoms": 72, "thickness_A": 24.9, "surface_cell": {"a": 6.7, "b": 11.74, "gamma": 73.4}}}, "values": {"surface_energy_J_per_m2": 0.14, "ionisation_energy_eV": 5.02, "electron_affinity_eV": 2.42, "ionisation_energy_hse06_eV": 5.44, "electron_affinity_hse06_eV": 2.12, "gap_at_face_eV": 2.6, "tensile_surface_stress_averaged_over_directions_N_per_m": 0.0, "outer_atoms_move_out_from_slab_middle_A": {"K": -0.01}}, "ground_state": {"method": "r²SCAN+rVV10", "program": "our DFT code", "energy_above_hull_meV_per_atom": 0, "magnetic_order_without_4f_moments": "none"}, "notes_on_the_results": {"notes": ["The remaining notes are on the crystal's structure and ground state.", "The crystal's relaxation moved far from the starting structure."]}, "run_times": {"this_property": ["The learned potential PET-OMat, first guess at the structure, which DFT may not use (24 atoms): 14 s on 4 vCPUs (AMD EPYC).", "The learned potential PET-OMat, screening and relaxations of candidate slabs, 3 runs (at most 128 atoms): from 1.8 min (1 face) to 7.3 min (13 faces) on 16 vCPUs (AMD EPYC), summing to 11 min.", "Our DFT code, r²SCAN+rVV10 relaxation in a fixed cell, 5 runs (cell with vacuum): from 44 s (48 atoms, 9 k-points, 6 steps) to 82 s (72 atoms, 3 k-points, 7 steps) on 16 vCPUs (AMD EPYC), summing to 5.4 min.", "Our DFT code, r²SCAN+rVV10 single point, 10 runs: from 12 s (24 atoms, 3×3×3 k-mesh) to 64 s (120 atoms, 3 k-points, cell with vacuum) on 16 vCPUs (AMD EPYC), summing to 4.7 min.", "Our DFT code, r²SCAN+rVV10 single point (24 atoms, 18 k-points): 20 s on 4 vCPUs (AMD EPYC).", "Our DFT code, r²SCAN+rVV10 single point with band energies, 2 runs (72 atoms, 9 k-points, bands at 15 k-points, cell with vacuum): 93 s to 1.8 min each on 16 vCPUs (AMD EPYC).", "Our DFT code, r²SCAN+rVV10 single point with band energies, 2 runs (24 atoms, 15 k-points, bands at 1 k-point): 17 to 18 s each on 4 vCPUs (AMD EPYC).", "Our DFT code, HSE06 single point with band energies (24 atoms, 15 k-points, bands at 5 k-points): 7.6 min on 16 vCPUs (AMD EPYC).", "Our DFT code, HSE06 single point, 2 runs (48 atoms, cell with vacuum): 5.2 min (2 k-points) and 17 min (4 k-points) on 16 vCPUs (AMD EPYC).", "Together these used 15 vCPU-hours.", "These runs were for 3 cuts of its faces together."]}}